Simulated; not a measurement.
{"formula": "GaHfF5", "space_group": "C2/c", "property": "effective masses", "method": {"name": "r²SCAN without spin–orbit coupling or phonons, as the bare bands' conductivity masses, averaged over each edge's carriers at 300 K", "program": "The DFT code and BoltzTraP2 26.3.1", "known_error": "In our tests against HSE06 with spin–orbit coupling, r²SCAN's mean masses were 8% off for the electrons of 12 semiconductors and 13% off for the holes of nine, which were mostly too light."}, "notes": ["A carrier's mass is the harmonic mean over directions.", "The distance to the next band is the least at one k-point, among the states within 0.1 eV of the edge.", "Coordinates of k are in the reciprocal axes of the conventional cell.", "The remaining notes are on the crystal's structure and ground state.", "The gap of a halide in r²SCAN is typically 25 to 35% too narrow, by our tests."], "caution": "Some of these results are doubtful; see the notes after them.", "structure": {"cell": {"a": 8.236, "b": 7.667, "c": 7.874, "beta": 101.73}, "sites": [["Ga", "4e", 0, 0.4652, 0.25], ["Hf", "4a", 0, 0, 0], ["F", "4e", 0, 0.9165, 0.25], ["F", "8f", 0.0661, 0.2351, 0.0988], ["F", "8f", 0.235, 0.0642, 0.5301]], "relaxed_in": "r²SCAN", "starting_structure": "a calculated one from the Alexandria database"}, "values": {"electron_mass_mₑ": 2.8, "electron_masses_by_direction_mₑ": {"along c": 1.1, "normal to the bc plane": 9.1, "along b": 11}, "electron_density_of_states_mass_mₑ": 5.4, "effective_density_of_conduction_states_at_300_K_per_cm3": 3.2e+20, "conduction_bottom_at": "zone-boundary point k = (1, 0, 0)", "distance_to_the_next_conduction_band_eV": 0.03, "hole_mass_mₑ": 1.9, "hole_masses_by_direction_mₑ": {"at 6° from the normal to the ab plane": 1.2, "along b": 2.5, "at 6° from a": 3.2}, "hole_density_of_states_mass_mₑ": 2.6, "effective_density_of_valence_states_at_300_K_per_cm3": 1.1e+20, "valence_top_at": "zone-boundary point k = (1, 0, 0)", "distance_to_the_next_valence_band_eV": 0.57}, "ground_state": {"method": "r²SCAN", "program": "dft", "energy_above_hull_meV_per_atom": 158, "magnetic_order": "none"}, "notes_on_the_results": {"notes": ["HSE06 puts the conduction bottom at zone-boundary point k = (0.5, 0.5, 0), so the electrons' masses may differ from these.", "The remaining notes are on the crystal's structure and ground state.", "The crystal's relaxation moved far from the starting structure."]}, "run_times": {"this_property": ["r²SCAN single point with band energies, 5 runs (14 atoms, 45 k-points): from 9 s (bands at 72 k-points) to 18 s (bands at 320 k-points) on 16 vCPUs (AMD EPYC), summing to 80 s.", "BoltzTraP2, band interpolation and Boltzmann transport (14 atoms, 6 bands, 591 irreducible k-points): 11 s on 4 vCPUs (AMD EPYC).", "Together these used 22 vCPU-minutes."]}}